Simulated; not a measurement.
{"material": "amorphous InLaO₃ on 4H-SiC", "family": "amorphous insulators on GaN and silicon carbide", "design": {"channel": "4H-SiC", "host": "La", "guest": "In", "share": 0.5, "nitrogen": 0}, "what": "one periodic stack of amorphous InLaO₃ and 4H-SiC(0001), with two interfaces", "formula": "In19La19C120H24O69Si120", "method": "Quenched from the melt with the learned potential PET-MAD, and partly relaxed in r²SCAN with the channel's inner planes held. The barriers use this stack's line-up, HSE06 edges for the channel, and dielectric-dependent PBE0 edges for the vibrating glass. The channel is two mirrored halves, whose backs are capped with hydrogen and face each other across a gap.", "check_against_measurements": {"summary": "Barriers for holes were compared with 18 photoemission values from three groups, mostly of simple oxides on GaN. A change of insulator within one group's values was 0.63 eV off, against 1.03 eV for predicting no change, but among the metal oxides alone it was hardly better than predicting no change. Barriers for electrons failed the same check (1.6 eV off, no better than no change), and oxynitrides, the interface's own dipole and the other properties are unchecked.", "properties": {"barrier for holes": {"bar": "missed, with an error in a change of 0.63 eV, where 0.5 was allowed and predicting no change gives 1.03", "least_change_taken_as_resolved": "0.65 eV"}}, "failed": {"barrier for electrons": "an error in a change of 1.63 eV, against a bar of 0.50 and 1.60 for predicting no change"}}, "known_limit": "Against 12 measured cases on GaN and SiC, ten of this method's conduction edges were within about 0.8 eV, as often high as low. MgO's was about 3 eV too low, and that of an oxide of Al and Ti 1.5 eV too high. So a change in the barrier for electrons between insulators was no better than predicting none.", "caveats": ["By our own rule, a cell is partly crystallised if its cations' strongest Bragg peak is over half a perfect crystal's. Glassy ones have 0.15 to 0.4 of it, and some lie between.", "The hybrid's gaps of these glasses can miss those of real films by about 2 eV either way. Silica's is 9.9 eV against a measured 8.9 (Afanas'ev and Stesmans, 2000), and MgO's barriers on GaN are 2.3 eV for holes and 0.1 for electrons, against a measured 1.2 and 2.8 (Supardan and colleagues, 2019)."], "quench_ps": 13.8, "partly_crystallised": false, "strongest_bragg_peak_of_the_cations": 0.289, "barriers_ev": {"electrons": null, "holes": null}, "r2scan_gap_at_one_k_point_ev": 0.002, "largest_force_left_ev_angstrom": 1.645, "structure_from_learned_potential": {"lattice_angstrom": [[9.228, 5.328, 0.0], [-9.228, 5.328, 0.0], [0.0, 0.0, 45.966]], "sites_fractional": [["Si", 0.0027, 0.507, 0.5967], ["Si", 0.1675, 0.8355, 0.5971], ["Si", 0.0044, 0.006, 0.5976], ["Si", 0.1614, 0.339, 0.5944], ["Si", 0.3375, 0.6681, 0.596], ["Si", 0.3395, 0.1679, 0.5967], ["Si", 0.4947, 0.4959, 0.5969], ["Si", 0.6662, 0.831, 0.5977], ["Si", 0.5033, 0.0009, 0.5976], ["Si", 0.6693, 0.3391, 0.5966], ["Si", 0.8327, 0.6686, 0.5975], ["Si", 0.8354, 0.1707, 0.5962], ["C", 0.1696, 0.6705, 0.5825], ["C", 0.3354, 0.9999, 0.583], ["C", 0.1706, 0.1711, 0.5831], ["C", 0.3328, 0.5009, 0.5815], ["C", 0.5034, 0.8362, 0.5826], ["C", 0.5013, 0.3341, 0.582], ["C", 0.6646, 0.6645, 0.5831], ["C", 0.8347, 0.0013, 0.5834], ["C", 0.6672, 0.169, 0.5829], ["C", 0.8355, 0.5048, 0.5827], ["C", 0.0006, 0.8363, 0.5833], ["C", 0.9959, 0.3376, 0.5811], ["Si", 0.1671, 0.6673, 0.5418], ["Si", 0.3338, 0.9997, 0.542], ["Si", 0.1675, 0.1672, 0.542], ["Si", 0.3336, 0.5003, 0.5413], ["Si", 0.5008, 0.8341, 0.5419], ["Si", 0.5001, 0.3334, 0.5416], ["Si", 0.6661, 0.6661, 0.5421], ["Si", 0.8334, 0.9999, 0.5422], ["Si", 0.6665, 0.1669, 0.542], ["Si", 0.8336, 0.5009, 0.5419], ["Si", 0.9998, 0.8337, 0.5422], ["Si", 0.9988, 0.3342, 0.5411], ["C", 0.1667, 0.5, 0.5278], ["C", 0.3333, 0.8333, 0.5278], ["C", 0.1667, 1.0, 0.5278], ["C", 0.3333, 0.3333, 0.5278], ["C", 0.5, 0.6667, 0.5278], ["C", 0.5, 0.1667, 0.5278], ["C", 0.6667, 0.5, 0.5278], ["C", 0.8333, 0.8333, 0.5278], ["C", 0.6667, 1.0, 0.5278], ["C", 0.8333, 0.3333, 0.5278], ["C", 0.0, 0.6667, 0.5278], ["C", 0.0, 0.1667, 0.5278], ["Si", 0.1667, 0.5, 0.4866], ["Si", 0.3333, 0.8333, 0.4866], ["Si", 0.1667, 1.0, 0.4866], ["Si", 0.3333, 0.3333, 0.4866], ["Si", 0.5, 0.6667, 0.4866], ["Si", 0.5, 0.1667, 0.4866], ["Si", 0.6667, 0.5, 0.4866], ["Si", 0.8333, 0.8333, 0.4866], ["Si", 0.6667, 1.0, 0.4866], ["Si", 0.8333, 0.3333, 0.4866], ["Si", 0.0, 0.6667, 0.4866], ["Si", 0.0, 0.1667, 0.4866], ["C", 0.1667, 0.6667, 0.4729], ["C", 0.3333, 0.0, 0.4729], ["C", 0.1667, 0.1667, 0.4729], ["C", 0.3333, 0.5, 0.4729], ["C", 0.5, 0.8333, 0.4729], ["C", 0.5, 0.3333, 0.4729], ["C", 0.6667, 0.6667, 0.4729], ["C", 0.8333, 0.0, 0.4729], ["C", 0.6667, 0.1667, 0.4729], ["C", 0.8333, 0.5, 0.4729], ["C", 0.0, 0.8333, 0.4729], ["C", 0.0, 0.3333, 0.4729], ["Si", 0.1667, 0.6667, 0.4318], ["Si", 0.3333, 0.0, 0.4318], ["Si", 0.1667, 0.1667, 0.4318], ["Si", 0.3333, 0.5, 0.4318], ["Si", 0.5, 0.8333, 0.4318], ["Si", 0.5, 0.3333, 0.4318], ["Si", 0.6667, 0.6667, 0.4318], ["Si", 0.8333, 0.0, 0.4318], ["Si", 0.6667, 0.1667, 0.4318], ["Si", 0.8333, 0.5, 0.4318], ["Si", 0.0, 0.8333, 0.4318], ["Si", 0.0, 0.3333, 0.4318], ["C", 1.0, 0.5, 0.4183], ["C", 0.1667, 0.8333, 0.4183], ["C", 0.0, 0.0, 0.4183], ["C", 0.1667, 0.3333, 0.4183], ["C", 0.3333, 0.6667, 0.4183], ["C", 0.3333, 0.1667, 0.4183], ["C", 0.5, 0.5, 0.4183], ["C", 0.6667, 0.8333, 0.4183], ["C", 0.5, 1.0, 0.4183], ["C", 0.6667, 0.3333, 0.4183], ["C", 0.8333, 0.6667, 0.4183], ["C", 0.8333, 0.1667, 0.4183], ["Si", 1.0, 0.5, 0.3771], ["Si", 0.1667, 0.8333, 0.3771], ["Si", 0.0, 0.0, 0.3771], ["Si", 0.1667, 0.3333, 0.3771], ["Si", 0.3333, 0.6667, 0.3771], ["Si", 0.3333, 0.1667, 0.3771], ["Si", 0.5, 0.5, 0.3771], ["Si", 0.6667, 0.8333, 0.3771], ["Si", 0.5, 1.0, 0.3771], ["Si", 0.6667, 0.3333, 0.3771], ["Si", 0.8333, 0.6667, 0.3771], ["Si", 0.8333, 0.1667, 0.3771], ["C", 0.1667, 0.6667, 0.3634], ["C", 0.3333, 0.0, 0.3634], ["C", 0.1667, 0.1667, 0.3634], ["C", 0.3333, 0.5, 0.3634], ["C", 0.5, 0.8333, 0.3634], ["C", 0.5, 0.3333, 0.3634], ["C", 0.6667, 0.6667, 0.3634], ["C", 0.8333, 0.0, 0.3634], ["C", 0.6667, 0.1667, 0.3634], ["C", 0.8333, 0.5, 0.3634], ["C", 0.0, 0.8333, 0.3634], ["C", 0.0, 0.3333, 0.3634], ["H", 0.1667, 0.6667, 0.3401], ["H", 0.3333, 0.0, 0.3401], ["H", 0.1667, 0.1667, 0.3401], ["H", 0.3333, 0.5, 0.3401], ["H", 0.5, 0.8333, 0.3401], ["H", 0.5, 0.3333, 0.3401], ["H", 0.6667, 0.6667, 0.3401], ["H", 0.8333, 0.0, 0.3401], ["H", 0.6667, 0.1667, 0.3401], ["H", 0.8333, 0.5, 0.3401], ["H", 0.0, 0.8333, 0.3401], ["H", 0.0, 0.3333, 0.3401], ["Si", 0.9989, 0.4993, 0.9991], ["Si", 0.1624, 0.8311, 0.9987], ["Si", 0.998, 0.0019, 0.9998], ["Si", 0.1673, 0.336, 0.0012], ["Si", 0.3307, 0.6668, 0.9995], ["Si", 0.3305, 0.1702, 0.0], ["Si", 0.4988, 0.504, 0.9998], ["Si", 0.6661, 0.8353, 0.9987], ["Si", 0.4928, 0.9987, 0.9994], ["Si", 0.6629, 0.3316, 0.9984], ["Si", 0.829, 0.6617, 0.9991], ["Si", 0.831, 0.1665, 0.9993], ["C", 0.1644, 0.6668, 0.0134], ["C", 0.3275, 0.9999, 0.0134], ["C", 0.1647, 0.1671, 0.0145], ["C", 0.3336, 0.5031, 0.0145], ["C", 0.4985, 0.8341, 0.0132], ["C", 0.499, 0.3356, 0.0133], ["C", 0.6664, 0.6688, 0.0135], ["C", 0.831, 0.0003, 0.0137], ["C", 0.6626, 0.1655, 0.0131], ["C", 0.8307, 0.4968, 0.0133], ["C", 0.9966, 0.8317, 0.0129], ["C", 0.9977, 0.3334, 0.0139], ["Si", 0.1662, 0.6667, 0.0543], ["Si", 0.332, 0.9997, 0.0543], ["Si", 0.1663, 0.1665, 0.0549], ["Si", 0.3337, 0.5009, 0.0548], ["Si", 0.5001, 0.8335, 0.0542], ["Si", 0.5001, 0.3339, 0.0543], ["Si", 0.6668, 0.6673, 0.0543], ["Si", 0.8327, 0.9999, 0.0544], ["Si", 0.6661, 0.1666, 0.0541], ["Si", 0.8328, 0.4991, 0.0542], ["Si", 0.9994, 0.8329, 0.0541], ["Si", 0.9993, 0.3333, 0.0545], ["C", 0.1667, 0.5, 0.0684], ["C", 0.3333, 0.8333, 0.0684], ["C", 0.1667, 1.0, 0.0684], ["C", 0.3333, 0.3333, 0.0684], ["C", 0.5, 0.6667, 0.0684], ["C", 0.5, 0.1667, 0.0684], ["C", 0.6667, 0.5, 0.0684], ["C", 0.8333, 0.8333, 0.0684], ["C", 0.6667, 1.0, 0.0684], ["C", 0.8333, 0.3333, 0.0684], ["C", 0.0, 0.6667, 0.0684], ["C", 0.0, 0.1667, 0.0684], ["Si", 0.1667, 0.5, 0.1096], ["Si", 0.3333, 0.8333, 0.1096], ["Si", 0.1667, 1.0, 0.1096], ["Si", 0.3333, 0.3333, 0.1096], ["Si", 0.5, 0.6667, 0.1096], ["Si", 0.5, 0.1667, 0.1096], ["Si", 0.6667, 0.5, 0.1096], ["Si", 0.8333, 0.8333, 0.1096], ["Si", 0.6667, 1.0, 0.1096], ["Si", 0.8333, 0.3333, 0.1096], ["Si", 0.0, 0.6667, 0.1096], ["Si", 0.0, 0.1667, 0.1096], ["C", 0.1667, 0.6667, 0.1233], ["C", 0.3333, 0.0, 0.1233], ["C", 0.1667, 0.1667, 0.1233], ["C", 0.3333, 0.5, 0.1233], ["C", 0.5, 0.8333, 0.1233], ["C", 0.5, 0.3333, 0.1233], ["C", 0.6667, 0.6667, 0.1233], ["C", 0.8333, 0.0, 0.1233], ["C", 0.6667, 0.1667, 0.1233], ["C", 0.8333, 0.5, 0.1233], ["C", 0.0, 0.8333, 0.1233], ["C", 0.0, 0.3333, 0.1233], ["Si", 0.1667, 0.6667, 0.1643], ["Si", 0.3333, 0.0, 0.1643], ["Si", 0.1667, 0.1667, 0.1643], ["Si", 0.3333, 0.5, 0.1643], ["Si", 0.5, 0.8333, 0.1643], ["Si", 0.5, 0.3333, 0.1643], ["Si", 0.6667, 0.6667, 0.1643], ["Si", 0.8333, 0.0, 0.1643], ["Si", 0.6667, 0.1667, 0.1643], ["Si", 0.8333, 0.5, 0.1643], ["Si", 0.0, 0.8333, 0.1643], ["Si", 0.0, 0.3333, 0.1643], ["C", 1.0, 0.5, 0.1779], ["C", 0.1667, 0.8333, 0.1779], ["C", 0.0, 0.0, 0.1779], ["C", 0.1667, 0.3333, 0.1779], ["C", 0.3333, 0.6667, 0.1779], ["C", 0.3333, 0.1667, 0.1779], ["C", 0.5, 0.5, 0.1779], ["C", 0.6667, 0.8333, 0.1779], ["C", 0.5, 1.0, 0.1779], ["C", 0.6667, 0.3333, 0.1779], ["C", 0.8333, 0.6667, 0.1779], ["C", 0.8333, 0.1667, 0.1779], ["Si", 1.0, 0.5, 0.2191], ["Si", 0.1667, 0.8333, 0.2191], ["Si", 0.0, 0.0, 0.2191], ["Si", 0.1667, 0.3333, 0.2191], ["Si", 0.3333, 0.6667, 0.2191], ["Si", 0.3333, 0.1667, 0.2191], ["Si", 0.5, 0.5, 0.2191], ["Si", 0.6667, 0.8333, 0.2191], ["Si", 0.5, 1.0, 0.2191], ["Si", 0.6667, 0.3333, 0.2191], ["Si", 0.8333, 0.6667, 0.2191], ["Si", 0.8333, 0.1667, 0.2191], ["C", 0.1667, 0.6667, 0.2328], ["C", 0.3333, 0.0, 0.2328], ["C", 0.1667, 0.1667, 0.2328], ["C", 0.3333, 0.5, 0.2328], ["C", 0.5, 0.8333, 0.2328], ["C", 0.5, 0.3333, 0.2328], ["C", 0.6667, 0.6667, 0.2328], ["C", 0.8333, 0.0, 0.2328], ["C", 0.6667, 0.1667, 0.2328], ["C", 0.8333, 0.5, 0.2328], ["C", 0.0, 0.8333, 0.2328], ["C", 0.0, 0.3333, 0.2328], ["H", 0.1667, 0.6667, 0.2561], ["H", 0.3333, 0.0, 0.2561], ["H", 0.1667, 0.1667, 0.2561], ["H", 0.3333, 0.5, 0.2561], ["H", 0.5, 0.8333, 0.2561], ["H", 0.5, 0.3333, 0.2561], ["H", 0.6667, 0.6667, 0.2561], ["H", 0.8333, 0.0, 0.2561], ["H", 0.6667, 0.1667, 0.2561], ["H", 0.8333, 0.5, 0.2561], ["H", 0.0, 0.8333, 0.2561], ["H", 0.0, 0.3333, 0.2561], ["O", 0.1248, 0.0287, 0.9119], ["In", 0.2841, 0.4487, 0.8705], ["O", 0.6721, 0.395, 0.9004], ["In", 0.1426, 0.2231, 0.8138], ["O", 0.497, 0.9045, 0.6943], ["O", 0.4999, 0.5138, 0.9646], ["O", 0.8246, 0.0688, 0.7234], ["In", 0.0054, 0.6477, 0.7329], ["O", 0.9136, 0.3409, 0.912], ["O", 0.3296, 0.8443, 0.8134], ["La", 0.2438, 0.275, 0.6598], ["O", 0.8748, 0.8565, 0.8624], ["O", 0.9914, 0.6712, 0.8257], ["O", 0.667, 0.8363, 0.963], ["O", 0.1577, 0.8244, 0.9627], ["O", 0.7508, 0.5558, 0.7089], ["O", 0.3828, 0.6222, 0.8422], ["In", 0.4087, 0.3066, 0.7909], ["O", 0.4768, 0.4783, 0.6318], ["La", 0.2425, 0.7131, 0.6664], ["In", 0.9937, 0.8434, 0.6581], ["In", 0.3367, 0.2673, 0.7255], ["O", 0.0198, 0.0184, 0.6331], ["O", 0.4649, 0.8189, 0.9089], ["O", 0.6747, 0.3516, 0.6316], ["La", 0.9703, 0.9492, 0.7266], ["O", 0.6535, 0.0804, 0.8598], ["La", 0.6987, 0.3189, 0.7284], ["La", 0.5152, 0.2121, 0.8622], ["O", 0.3314, 0.1799, 0.9646], ["In", 0.2827, 0.0035, 0.9385], ["In", 0.1817, 0.6395, 0.8297], ["O", 0.1362, 0.3455, 0.6285], ["O", 0.7447, 0.24, 0.6811], ["O", 0.2961, 0.1176, 0.7612], ["La", 0.8045, 0.5986, 0.8671], ["In", 0.2971, 0.5372, 0.7186], ["O", 0.0828, 0.8032, 0.6953], ["O", 0.6775, 0.6177, 0.8287], ["O", 0.8297, 0.1643, 0.9643], ["O", 0.5202, 0.9831, 0.7567], ["O", 0.8413, 0.1753, 0.6316], ["La", 0.8675, 0.8323, 0.8067], ["O", 0.831, 0.8524, 0.6845], ["O", 0.1015, 0.8434, 0.7583], ["O", 0.6569, 0.3284, 0.9627], ["La", 0.7164, 0.9963, 0.6689], ["O", 0.0126, 0.5261, 0.632], ["O", 0.4485, 0.1545, 0.8124], ["La", 0.4662, 0.3616, 0.925], ["La", 0.9801, 0.2785, 0.7587], ["O", 0.4596, 0.182, 0.6995], ["In", 0.6209, 0.8905, 0.7346], ["O", 0.4746, 0.9966, 0.9645], ["O", 0.2275, 0.3666, 0.7471], ["O", 0.8164, 0.0119, 0.9072], ["La", 0.6391, 0.064, 0.9268], ["La", 0.8976, 0.2946, 0.8633], ["La", 0.3323, 0.9475, 0.726], ["O", 0.125, 0.5303, 0.8706], ["In", 0.0775, 0.0313, 0.8695], ["O", 0.6371, 0.661, 0.9055], ["La", 0.1674, 0.6213, 0.9219], ["O", 0.3843, 0.3238, 0.8741], ["O", 0.4041, 0.4352, 0.6938], ["O", 0.9969, 0.0076, 0.9648], ["O", 0.3539, 0.1663, 0.6321], ["La", 0.8694, 0.8258, 0.9288], ["La", 0.6009, 0.0421, 0.8041], ["O", 0.9465, 0.4346, 0.7288], ["O", 0.9644, 0.6596, 0.91], ["O", 0.5271, 0.382, 0.7526], ["O", 0.348, 0.6695, 0.6306], ["In", 0.5067, 0.6261, 0.8058], ["O", 0.5298, 0.6763, 0.7216], ["O", 0.1466, 0.4573, 0.6814], ["O", 0.1533, 0.1236, 0.7011], ["O", 0.3269, 0.6669, 0.9643], ["O", 0.5121, 0.004, 0.6333], ["O", 0.1736, 0.3408, 0.9667], ["O", 0.8316, 0.6738, 0.633], ["In", 0.8292, 0.4678, 0.9352], ["O", 0.8319, 0.5823, 0.7668], ["O", 0.7617, 0.267, 0.778], ["O", 0.1284, 0.0141, 0.8263], ["In", 0.2392, 0.9573, 0.7957], ["O", 0.0468, 0.4363, 0.8073], ["La", 0.6295, 0.8383, 0.8691], ["In", 0.8616, 0.4717, 0.8012], ["In", 0.9453, 0.3578, 0.6606], ["O", 0.6516, 0.8592, 0.8167], ["O", 0.0032, 0.503, 0.9637], ["In", 0.4916, 0.6751, 0.9364], ["O", 0.4409, 0.108, 0.9088], ["O", 0.8221, 0.6469, 0.964], ["O", 0.0869, 0.231, 0.8587], ["O", 0.2339, 0.6927, 0.7233], ["O", 0.7605, 0.8195, 0.7587], ["O", 0.6649, 0.8226, 0.6327], ["O", 0.2955, 0.4804, 0.9151], ["In", 0.6592, 0.6035, 0.7458], ["In", 0.5385, 0.1828, 0.658], ["O", 0.1629, 0.8353, 0.6327], ["La", 0.0284, 0.2089, 0.9319], ["La", 0.6324, 0.6112, 0.6702], ["O", 0.9556, 0.0926, 0.791], ["O", 0.755, 0.3775, 0.8409]]}, "structure_after_r2scan": {"lattice_angstrom": [[9.228, 5.328, 0.0], [-9.228, 5.328, 0.0], [0.0, 0.0, 45.966]], "sites_fractional": [["Si", 0.002, 0.5008, 0.598], ["Si", 0.1693, 0.8323, 0.5967], ["Si", 0.0056, 0.0055, 0.5974], ["Si", 0.1651, 0.3366, 0.5945], ["Si", 0.3388, 0.6663, 0.5957], ["Si", 0.3372, 0.1658, 0.5969], ["Si", 0.495, 0.4943, 0.5969], ["Si", 0.6669, 0.8276, 0.597], ["Si", 0.5029, 0.998, 0.5977], ["Si", 0.669, 0.3374, 0.5976], ["Si", 0.8341, 0.6659, 0.5964], ["Si", 0.8368, 0.1694, 0.5977], ["C", 0.1679, 0.6651, 0.583], ["C", 0.3351, 0.998, 0.5831], ["C", 0.1701, 0.1683, 0.5826], ["C", 0.3337, 0.4991, 0.5813], ["C", 0.5033, 0.8338, 0.5824], ["C", 0.5005, 0.3311, 0.5824], ["C", 0.6647, 0.6609, 0.5826], ["C", 0.8341, 0.9993, 0.5838], ["C", 0.6673, 0.167, 0.5837], ["C", 0.8354, 0.5002, 0.583], ["C", 0.0013, 0.8343, 0.5832], ["C", 0.9965, 0.3338, 0.5819], ["Si", 0.1669, 0.6663, 0.5419], ["Si", 0.3342, 0.0, 0.542], ["Si", 0.1679, 0.1672, 0.5417], ["Si", 0.3343, 0.5005, 0.5412], ["Si", 0.5012, 0.8342, 0.5417], ["Si", 0.5005, 0.3334, 0.5417], ["Si", 0.6663, 0.6657, 0.5418], ["Si", 0.8338, 0.0005, 0.5423], ["Si", 0.6672, 0.1672, 0.5423], ["Si", 0.834, 0.5, 0.542], ["Si", 0.0005, 0.834, 0.542], ["Si", 0.9991, 0.3339, 0.5415], ["C", 0.1667, 0.5, 0.5278], ["C", 0.3333, 0.8333, 0.5278], ["C", 0.1667, 1.0, 0.5278], ["C", 0.3333, 0.3333, 0.5278], ["C", 0.5, 0.6667, 0.5278], ["C", 0.5, 0.1667, 0.5278], ["C", 0.6667, 0.5, 0.5278], ["C", 0.8333, 0.8333, 0.5278], ["C", 0.6667, 1.0, 0.5278], ["C", 0.8333, 0.3333, 0.5278], ["C", 0.0, 0.6667, 0.5278], ["C", 0.0, 0.1667, 0.5278], ["Si", 0.1667, 0.5, 0.4866], ["Si", 0.3333, 0.8333, 0.4866], ["Si", 0.1667, 1.0, 0.4866], ["Si", 0.3333, 0.3333, 0.4866], ["Si", 0.5, 0.6667, 0.4866], ["Si", 0.5, 0.1667, 0.4866], ["Si", 0.6667, 0.5, 0.4866], ["Si", 0.8333, 0.8333, 0.4866], ["Si", 0.6667, 1.0, 0.4866], ["Si", 0.8333, 0.3333, 0.4866], ["Si", 0.0, 0.6667, 0.4866], ["Si", 0.0, 0.1667, 0.4866], ["C", 0.1667, 0.6667, 0.4729], ["C", 0.3333, 0.0, 0.4729], ["C", 0.1667, 0.1667, 0.4729], ["C", 0.3333, 0.5, 0.4729], ["C", 0.5, 0.8333, 0.4729], ["C", 0.5, 0.3333, 0.4729], ["C", 0.6667, 0.6667, 0.4729], ["C", 0.8333, 0.0, 0.4729], ["C", 0.6667, 0.1667, 0.4729], ["C", 0.8333, 0.5, 0.4729], ["C", 0.0, 0.8333, 0.4729], ["C", 0.0, 0.3333, 0.4729], ["Si", 0.1667, 0.6667, 0.4318], ["Si", 0.3333, 0.0, 0.4318], ["Si", 0.1667, 0.1667, 0.4318], ["Si", 0.3333, 0.5, 0.4318], ["Si", 0.5, 0.8333, 0.4318], ["Si", 0.5, 0.3333, 0.4318], ["Si", 0.6667, 0.6667, 0.4318], ["Si", 0.8333, 0.0, 0.4318], ["Si", 0.6667, 0.1667, 0.4318], ["Si", 0.8333, 0.5, 0.4318], ["Si", 0.0, 0.8333, 0.4318], ["Si", 0.0, 0.3333, 0.4318], ["C", 1.0, 0.5, 0.4183], ["C", 0.1667, 0.8333, 0.4183], ["C", 0.0, 0.0, 0.4183], ["C", 0.1667, 0.3333, 0.4183], ["C", 0.3333, 0.6667, 0.4183], ["C", 0.3333, 0.1667, 0.4183], ["C", 0.5, 0.5, 0.4183], ["C", 0.6667, 0.8333, 0.4183], ["C", 0.5, 1.0, 0.4183], ["C", 0.6667, 0.3333, 0.4183], ["C", 0.8333, 0.6667, 0.4183], ["C", 0.8333, 0.1667, 0.4183], ["Si", 1.0, 0.5, 0.3771], ["Si", 0.1667, 0.8333, 0.3771], ["Si", 0.0, 0.0, 0.3771], ["Si", 0.1667, 0.3333, 0.3771], ["Si", 0.3333, 0.6667, 0.3771], ["Si", 0.3333, 0.1667, 0.3771], ["Si", 0.5, 0.5, 0.3771], ["Si", 0.6667, 0.8333, 0.3771], ["Si", 0.5, 1.0, 0.3771], ["Si", 0.6667, 0.3333, 0.3771], ["Si", 0.8333, 0.6667, 0.3771], ["Si", 0.8333, 0.1667, 0.3771], ["C", 0.1667, 0.6667, 0.3634], ["C", 0.3333, 0.0, 0.3634], ["C", 0.1667, 0.1667, 0.3634], ["C", 0.3333, 0.5, 0.3634], ["C", 0.5, 0.8333, 0.3634], ["C", 0.5, 0.3333, 0.3634], ["C", 0.6667, 0.6667, 0.3634], ["C", 0.8333, 0.0, 0.3634], ["C", 0.6667, 0.1667, 0.3634], ["C", 0.8333, 0.5, 0.3634], ["C", 0.0, 0.8333, 0.3634], ["C", 0.0, 0.3333, 0.3634], ["H", 0.1667, 0.6667, 0.3401], ["H", 0.3333, 0.0, 0.3401], ["H", 0.1667, 0.1667, 0.3401], ["H", 0.3333, 0.5, 0.3401], ["H", 0.5, 0.8333, 0.3401], ["H", 0.5, 0.3333, 0.3401], ["H", 0.6667, 0.6667, 0.3401], ["H", 0.8333, 0.0, 0.3401], ["H", 0.6667, 0.1667, 0.3401], ["H", 0.8333, 0.5, 0.3401], ["H", 0.0, 0.8333, 0.3401], ["H", 0.0, 0.3333, 0.3401], ["Si", 0.0019, 0.5015, 0.9993], ["Si", 0.1649, 0.8326, 0.9982], ["Si", 0.0002, 0.0017, 0.9995], ["Si", 0.1687, 0.3382, 0.0008], ["Si", 0.3344, 0.6678, 0.9988], ["Si", 0.3325, 0.171, 0.9992], ["Si", 0.5012, 0.5037, 0.9994], ["Si", 0.6688, 0.8364, 0.9984], ["Si", 0.495, 0.9992, 0.9995], ["Si", 0.6663, 0.3325, 0.998], ["Si", 0.8317, 0.6628, 0.9987], ["Si", 0.8352, 0.1679, 0.9991], ["C", 0.1672, 0.6678, 0.013], ["C", 0.3289, 0.0006, 0.0132], ["C", 0.1658, 0.1676, 0.0139], ["C", 0.3351, 0.5028, 0.0142], ["C", 0.5, 0.8339, 0.013], ["C", 0.5005, 0.3348, 0.0128], ["C", 0.6676, 0.6684, 0.0131], ["C", 0.8329, 0.0002, 0.0136], ["C", 0.6648, 0.1654, 0.0127], ["C", 0.832, 0.4972, 0.0132], ["C", 0.9979, 0.8314, 0.0127], ["C", 0.9987, 0.3342, 0.014], ["Si", 0.1673, 0.6674, 0.0542], ["Si", 0.3325, 0.0003, 0.0542], ["Si", 0.1669, 0.167, 0.0545], ["Si", 0.3344, 0.5013, 0.0546], ["Si", 0.5006, 0.8337, 0.0541], ["Si", 0.5006, 0.334, 0.0541], ["Si", 0.6674, 0.6677, 0.0541], ["Si", 0.8334, 0.0002, 0.0543], ["Si", 0.6669, 0.167, 0.054], ["Si", 0.8333, 0.4995, 0.0542], ["Si", 0.0, 0.8332, 0.054], ["Si", 0.9999, 0.3338, 0.0546], ["C", 0.1667, 0.5, 0.0684], ["C", 0.3333, 0.8333, 0.0684], ["C", 0.1667, 1.0, 0.0684], ["C", 0.3333, 0.3333, 0.0684], ["C", 0.5, 0.6667, 0.0684], ["C", 0.5, 0.1667, 0.0684], ["C", 0.6667, 0.5, 0.0684], ["C", 0.8333, 0.8333, 0.0684], ["C", 0.6667, 1.0, 0.0684], ["C", 0.8333, 0.3333, 0.0684], ["C", 0.0, 0.6667, 0.0684], ["C", 0.0, 0.1667, 0.0684], ["Si", 0.1667, 0.5, 0.1096], ["Si", 0.3333, 0.8333, 0.1096], ["Si", 0.1667, 1.0, 0.1096], ["Si", 0.3333, 0.3333, 0.1096], ["Si", 0.5, 0.6667, 0.1096], ["Si", 0.5, 0.1667, 0.1096], ["Si", 0.6667, 0.5, 0.1096], ["Si", 0.8333, 0.8333, 0.1096], ["Si", 0.6667, 1.0, 0.1096], ["Si", 0.8333, 0.3333, 0.1096], ["Si", 0.0, 0.6667, 0.1096], ["Si", 0.0, 0.1667, 0.1096], ["C", 0.1667, 0.6667, 0.1233], ["C", 0.3333, 0.0, 0.1233], ["C", 0.1667, 0.1667, 0.1233], ["C", 0.3333, 0.5, 0.1233], ["C", 0.5, 0.8333, 0.1233], ["C", 0.5, 0.3333, 0.1233], ["C", 0.6667, 0.6667, 0.1233], ["C", 0.8333, 0.0, 0.1233], ["C", 0.6667, 0.1667, 0.1233], ["C", 0.8333, 0.5, 0.1233], ["C", 0.0, 0.8333, 0.1233], ["C", 0.0, 0.3333, 0.1233], ["Si", 0.1667, 0.6667, 0.1643], ["Si", 0.3333, 0.0, 0.1643], ["Si", 0.1667, 0.1667, 0.1643], ["Si", 0.3333, 0.5, 0.1643], ["Si", 0.5, 0.8333, 0.1643], ["Si", 0.5, 0.3333, 0.1643], ["Si", 0.6667, 0.6667, 0.1643], ["Si", 0.8333, 0.0, 0.1643], ["Si", 0.6667, 0.1667, 0.1643], ["Si", 0.8333, 0.5, 0.1643], ["Si", 0.0, 0.8333, 0.1643], ["Si", 0.0, 0.3333, 0.1643], ["C", 1.0, 0.5, 0.1779], ["C", 0.1667, 0.8333, 0.1779], ["C", 0.0, 0.0, 0.1779], ["C", 0.1667, 0.3333, 0.1779], ["C", 0.3333, 0.6667, 0.1779], ["C", 0.3333, 0.1667, 0.1779], ["C", 0.5, 0.5, 0.1779], ["C", 0.6667, 0.8333, 0.1779], ["C", 0.5, 1.0, 0.1779], ["C", 0.6667, 0.3333, 0.1779], ["C", 0.8333, 0.6667, 0.1779], ["C", 0.8333, 0.1667, 0.1779], ["Si", 1.0, 0.5, 0.2191], ["Si", 0.1667, 0.8333, 0.2191], ["Si", 0.0, 0.0, 0.2191], ["Si", 0.1667, 0.3333, 0.2191], ["Si", 0.3333, 0.6667, 0.2191], ["Si", 0.3333, 0.1667, 0.2191], ["Si", 0.5, 0.5, 0.2191], ["Si", 0.6667, 0.8333, 0.2191], ["Si", 0.5, 1.0, 0.2191], ["Si", 0.6667, 0.3333, 0.2191], ["Si", 0.8333, 0.6667, 0.2191], ["Si", 0.8333, 0.1667, 0.2191], ["C", 0.1667, 0.6667, 0.2328], ["C", 0.3333, 0.0, 0.2328], ["C", 0.1667, 0.1667, 0.2328], ["C", 0.3333, 0.5, 0.2328], ["C", 0.5, 0.8333, 0.2328], ["C", 0.5, 0.3333, 0.2328], ["C", 0.6667, 0.6667, 0.2328], ["C", 0.8333, 0.0, 0.2328], ["C", 0.6667, 0.1667, 0.2328], ["C", 0.8333, 0.5, 0.2328], ["C", 0.0, 0.8333, 0.2328], ["C", 0.0, 0.3333, 0.2328], ["H", 0.1667, 0.6667, 0.2561], ["H", 0.3333, 0.0, 0.2561], ["H", 0.1667, 0.1667, 0.2561], ["H", 0.3333, 0.5, 0.2561], ["H", 0.5, 0.8333, 0.2561], ["H", 0.5, 0.3333, 0.2561], ["H", 0.6667, 0.6667, 0.2561], ["H", 0.8333, 0.0, 0.2561], ["H", 0.6667, 0.1667, 0.2561], ["H", 0.8333, 0.5, 0.2561], ["H", 0.0, 0.8333, 0.2561], ["H", 0.0, 0.3333, 0.2561], ["O", 0.1345, 0.0259, 0.9087], ["In", 0.3012, 0.4379, 0.8687], ["O", 0.6962, 0.3967, 0.8982], ["In", 0.1543, 0.2803, 0.8043], ["O", 0.4867, 0.8131, 0.697], ["O", 0.5041, 0.5101, 0.9641], ["O", 0.8132, 0.0377, 0.7181], ["In", 0.9864, 0.6156, 0.7267], ["O", 0.9475, 0.3538, 0.9126], ["O", 0.348, 0.8194, 0.8054], ["La", 0.2413, 0.2797, 0.6628], ["O", 0.8886, 0.8522, 0.8587], ["O", 0.0229, 0.667, 0.8219], ["O", 0.6715, 0.8391, 0.9627], ["O", 0.1591, 0.827, 0.9622], ["O", 0.7696, 0.5763, 0.7107], ["O", 0.3901, 0.5949, 0.8356], ["In", 0.3979, 0.2586, 0.7939], ["O", 0.4767, 0.4754, 0.6319], ["La", 0.224, 0.6763, 0.6653], ["In", 0.0008, 0.8395, 0.6548], ["In", 0.3365, 0.2595, 0.7291], ["O", 0.0226, 0.0183, 0.6328], ["O", 0.4866, 0.8208, 0.9079], ["O", 0.6702, 0.348, 0.633], ["La", 0.9712, 0.9178, 0.7224], ["O", 0.676, 0.0793, 0.8573], ["La", 0.6746, 0.2723, 0.7316], ["La", 0.5402, 0.2089, 0.8624], ["O", 0.3326, 0.1794, 0.9634], ["In", 0.2915, 0.0023, 0.9376], ["In", 0.2058, 0.6327, 0.8287], ["O", 0.1485, 0.3436, 0.6286], ["O", 0.7016, 0.1996, 0.6818], ["O", 0.3057, 0.088, 0.7615], ["La", 0.835, 0.6022, 0.8633], ["In", 0.3162, 0.543, 0.7217], ["O", 0.0911, 0.7998, 0.6928], ["O", 0.6921, 0.5984, 0.8092], ["O", 0.8387, 0.1655, 0.964], ["O", 0.5464, 0.9988, 0.7508], ["O", 0.8412, 0.1735, 0.6333], ["La", 0.8939, 0.867, 0.8035], ["O", 0.8321, 0.8389, 0.6805], ["O", 0.0887, 0.8164, 0.7557], ["O", 0.6637, 0.3291, 0.9621], ["La", 0.7022, 0.9745, 0.6673], ["O", 0.0058, 0.5083, 0.634], ["O", 0.4703, 0.1351, 0.8141], ["La", 0.4846, 0.3607, 0.9243], ["La", 0.985, 0.2485, 0.7415], ["O", 0.4274, 0.1537, 0.6998], ["In", 0.6235, 0.8646, 0.7353], ["O", 0.4765, 0.9949, 0.9645], ["O", 0.2322, 0.3684, 0.7518], ["O", 0.8294, 0.0155, 0.9051], ["La", 0.6487, 0.0582, 0.929], ["La", 0.9183, 0.2908, 0.8646], ["La", 0.3233, 0.9187, 0.7269], ["O", 0.1545, 0.5329, 0.8701], ["In", 0.1018, 0.037, 0.865], ["O", 0.6568, 0.6635, 0.9046], ["La", 0.1738, 0.6024, 0.9219], ["O", 0.4027, 0.3162, 0.8732], ["O", 0.4195, 0.4463, 0.6983], ["O", 0.0007, 0.004, 0.9643], ["O", 0.3438, 0.1628, 0.6326], ["La", 0.8871, 0.8212, 0.9276], ["La", 0.6193, 0.0435, 0.8011], ["O", 0.9132, 0.3984, 0.7134], ["O", 0.9732, 0.6561, 0.9072], ["O", 0.5276, 0.3627, 0.7556], ["O", 0.3503, 0.667, 0.6304], ["In", 0.5266, 0.6399, 0.801], ["O", 0.5062, 0.6446, 0.7489], ["O", 0.1409, 0.4302, 0.6832], ["O", 0.1319, 0.1496, 0.7085], ["O", 0.3356, 0.6667, 0.9634], ["O", 0.5075, 0.996, 0.6335], ["O", 0.172, 0.3474, 0.9662], ["O", 0.835, 0.6655, 0.632], ["In", 0.8401, 0.4675, 0.9347], ["O", 0.8397, 0.5211, 0.7617], ["O", 0.7948, 0.2509, 0.7744], ["O", 0.1459, 0.0051, 0.8228], ["In", 0.2214, 0.9069, 0.7946], ["O", 0.0708, 0.4221, 0.8092], ["La", 0.654, 0.849, 0.8699], ["In", 0.8889, 0.4547, 0.7993], ["In", 0.9175, 0.3459, 0.6662], ["O", 0.6641, 0.8561, 0.8143], ["O", 0.0075, 0.5082, 0.964], ["In", 0.5045, 0.6726, 0.9359], ["O", 0.458, 0.1113, 0.9093], ["O", 0.8269, 0.6467, 0.9635], ["O", 0.1055, 0.2326, 0.854], ["O", 0.2095, 0.661, 0.7243], ["O", 0.7837, 0.8117, 0.7562], ["O", 0.663, 0.8096, 0.6318], ["O", 0.317, 0.4743, 0.9136], ["In", 0.6821, 0.5831, 0.7525], ["In", 0.5193, 0.1714, 0.6573], ["O", 0.1664, 0.8259, 0.6323], ["La", 0.0452, 0.201, 0.9317], ["La", 0.6458, 0.5989, 0.6679], ["O", 0.9823, 0.1049, 0.7834], ["O", 0.784, 0.3804, 0.8396]]}, "definitions": "The barrier for holes is the channel's valence edge less the insulator's, and that for electrons is the insulator's conduction edge less the channel's. By our own rule, the glass's valence edge passes over one filled level for every 20 anions, which in oxides usually puts it 0.2 to 0.7 eV under the highest, and with nitrogen can put it further. Its conduction edge passes over up to as many empty levels that are spread over fewer than ten atoms.", "notes_on_the_results": {"why_null": "Most of this design's stacks have no gap, so charge can cross their interfaces and pin the line-up. The mean barriers are left null, as are those of each stack with no gap."}, "run_times": ["r²SCAN and HSE06 on the channel's crystal (8 atoms): 8 s on 16 vCPUs (Intel Xeon).", "melt, quench and vibrations of the glass with PET-MAD, 6 runs (100 atoms): 862 to 1,964 s each on 4 vCPUs (AMD EPYC, Intel Xeon).", "r²SCAN relaxation of the glass in the DFT code, 6 runs (100 atoms): 172 to 938 s each on 16 vCPUs (AMD EPYC, Intel Xeon).", "levels of the glass in the DFT code, once with HSE06 and twice with dielectric-dependent PBE0, 6 runs (100 atoms): 306 to 519 s each on 16 vCPUs (AMD EPYC, Intel Xeon).", "melt and quench of the insulator on the channel with PET-MAD, 10 runs (275 atoms): 646 to 1,618 s each on 16 vCPUs (AMD EPYC, Intel Xeon).", "r²SCAN relaxation of the stack in the DFT code, 10 runs (371 atoms): 220 to 592 s each on 16 vCPUs (AMD EPYC, Intel Xeon)."]}